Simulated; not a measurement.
{"title": "Selective deposition: binding and first reactions of Et₂S [diethyl sulfide] on amorphous HfO₂ with 6.7 OH per nm²", "series": [{"series": "Selective deposition: Et₂S [diethyl sulfide] on each surface", "what_changes": "the surface"}, {"series": "Selective deposition: each inhibitor on amorphous HfO₂ with 6.7 OH per nm²", "what_changes": "the inhibitor"}], "method": {"slab": "The slab was cut from a glass that the learned potential PET-MAD-S 1.6 quenched from the melt, and that r²SCAN+rVV10 relaxed to zero stress. Its lower part is held, and carries three split water molecules. That potential placed the water, and annealed the slab, and r²SCAN+rVV10 then chose among several forms. For this record DFT relaxed all but the 49 held atoms of the slab's 105 (Hf₂₈H₁₄O₆₃), in a periodic cell of 11.05 by 10.82 Å at 92° (1.19 nm²) that is 32.5 Å high.", "dft": "Plane-wave PAW DFT, with a cutoff of 540 eV (around which the plane waves fade out), the Γ point alone, Gaussian smearing of 0.01 eV and a dipole correction. Each gas is one molecule in a box, at the same cutoff. Structures were converged on r²SCAN+rVV10's own forces, to 0.03 eV/Å unless a doubt says otherwise, by our optimiser, in which a learned potential only chooses the next point. Each energy is then a single point with a search for lower electronic states, magnetic ones included. The values in HSE06-D3(BJ), optB88-vdW, rev-vdW-DF2 and ωB97M-V are such single points on r²SCAN+rVV10's structures, and not those methods' own minima or saddles.", "search_for_poses": "Poses of the whole molecule were proposed by the learned potential PET-MAD-S 1.6.0 and another learned potential, from 240 starts and by brief heating. DFT relaxed 6 of the lowest. The bound state is the lowest that stayed whole, of those and of the reactions' own starts, and a lower one may exist.", "search_for_reactions": "None of the sorts of reaction that we search suits this molecule and face, so only its binding was calculated. That doesn't show that it can't react.", "states": "All of these are r²SCAN+rVV10's, unless a key names another method. An atom's number is its place in the cell, and a bonded neighbour is any atom within about 1.3 times the sum of the covalent radii, which at a saddle can be a mere contact. An imaginary wavenumber is from DFT's curvature along a direction that the optimiser's model gave, so its size is a lower limit. A slab's gap and edges are those of the whole thin slab at its k-points, surface states and underside included, so they aren't the material's own. Where a molecule has no bound empty level, its LUMO is a state of its box. The dipole is the whole cell's, and is positive where its positive end is on top. Positions are those of the molecule and the atoms that hold it, with the vacuum along +z."}, "known_errors": ["This method's transition states missed our check against measurements: r²SCAN+rVV10 put 18 of 19, mostly of small molecules on silicon and metals, lower against the gas than experiments do, and was off by 0.38 eV on average (76% of their mean size, or 3.7 decades in a rate at 250 °C), and rev-vdW-DF2 by 0.30 eV (59%). A second check judged r²SCAN+rVV10's mean errors by pass marks that we fixed beforehand. Its measurements are mostly of small molecules, and its desorptions mostly of weakly bound ones, near 200 K. The 55 free-energy barriers to desorption from metals were 22% off, mostly too high, which passes, but is no better than guessing one value for all (rev-vdW-DF2 was 30% off, mostly too low, and misses). Without Au and Ag r²SCAN+rVV10's error is 32%, which would miss. The 31 on bare oxides and graphite were 18% off, which passes (rev-vdW-DF2 was 29% off, and misses). The 20 prefactors of desorption were 1.5 decades off, mostly too high, which only just passes, but is no better than guessing one value for all. The 16 free-energy barriers to a first reaction on metals were 26% off, mostly too low, which misses (rev-vdW-DF2 was 26% off, mostly too low, and misses). The 14 free-energy barriers to a layer's decomposition on metals were 51% off, mostly too high, which misses, and is no better than guessing one value for all (rev-vdW-DF2 was 50% off, and misses). The worst was four times too high, in a perfect layer that left its fragments no free site, and 3 more layers gave no value. The 10 chances that a precursor reacts at a collision were 4.2 decades off, too high in 8, which misses, and is no better than guessing one value for all (rev-vdW-DF2 was 4.0 decades off, too high in 8, and misses). About half of those references are our estimates from the dose that saturates a face, whereas the calculation is for its best site. The 12 chances that H₂ or CH₄ reacts at a collision with a metal were 1.6 decades off, too high in 12, which passes (rev-vdW-DF2 was 1.0 decades off, too high in 10, and passes). The 43 full layers' densities were 27% off, which misses. On metals the outcome was right for 42 of 43 molecules that react on heating, and 18 of 27 that leave whole, which misses. Another 5 of its slowest cases hadn't ended. No rate was checked for a precursor of Mo, Ru or Hf, on a native oxide, or for any precursor on a layer.", "In r²SCAN+rVV10, 39 bound states moved by 0.02 eV on average (1% of the binding), and by 0.2 eV at most. The tops of 34 fastest reactions moved by 0.11 eV (11% of the barrier): four were lower by 0.1 to 0.5 eV, and three were higher, the worst by 0.8 and 1.2 eV. Once a slower reaction's top fell by 0.5 eV, which made it the fastest. Both searches share their potentials and their rules for sites, so they can miss the same path.", "Outside the rates, energies are electronic ones, extrapolated to no smearing, with no zero-point, thermal or entropy terms and no spin–orbit coupling. They hold for this slab and coverage, and the slab's size wasn't varied for this case.", "The face is one ideal slab, without steps, defects or impurities other than any that its description names, and it carries one such molecule in each cell.", "These are calculated steps on ideal slabs, and no forecast of whether or where a film grows, even where the methods agree. A rule that we built on such steps called 22 of 50 published cases of selective deposition rightly (44%), where always saying “no selectivity” gets 25."], "doubts": ["This is one patch of 1.2 nm² of one glass, whose sites differ from each other and from other patches'."], "binding": {"value": {"quantity": "adsorption energy, which is negative where it binds. With its sign turned it's the barrier to desorption, if none lies in the way of adsorption", "eV": {"r²SCAN+rVV10": -1.21, "HSE06-D3(BJ)": -1.37, "optB88-vdW": -1.27, "rev-vdW-DF2": -1.04, "ωB97M-V": -1.28}, "agreement": "The slab's 5 methods with dispersion agree on the sign, and span 0.33 eV, or 27% of r²SCAN+rVV10's value."}, "relaxed_poses_above_the_lowest_in_r²SCAN+rVV10_eV": "0.00, 0.03, 0.03, 0.24, 0.24, 0.32. These are the relaxations' own energies, before any search for a lower magnetic state.", "held_by": "1 bond between its S and the face's Hf", "shortest_distances_Å": {"its S to the face's Hf": 2.9}, "states": {"the surface alone": {"bonded_neighbours_Å": {"Hf62": "O42 1.99, O78 2.00, O61 2.01, O80 2.12, O53 2.16, O54 2.20", "Hf73": "O59 1.95, O63 2.05, O76 2.08, O77 2.09, O66 2.20, O67 2.23"}, "bader_charges_e": {"Hf62": 2.65, "Hf73": 2.67}, "gap_eV": {"r²SCAN+rVV10": 4.29, "HSE06-D3(BJ)": 5.31}, "band_edges_from_the_vacuum_eV": {"r²SCAN+rVV10": {"highest_filled": -5.69, "lowest_empty": -1.4}, "HSE06-D3(BJ)": {"highest_filled": -6.39, "lowest_empty": -1.07}}, "dipole_e_Å": 0.45}, "the free molecule": {"bonded_neighbours_Å": {"S108": "C107 1.81, C109 1.81", "H116": "C109 1.09"}, "bader_charges_e": {"S108": -0.04, "H116": 0.01}, "homo_lumo_gap_eV": {"r²SCAN+rVV10": 5.05, "HSE06-D3(BJ)": 5.33}}, "the bound molecule": {"bonded_neighbours_Å": {"Hf62": "O42 1.99, O78 2.00, O61 2.01, O80 2.12, O53 2.16, O54 2.20", "Hf73": "O59 2.00, O63 2.07, O76 2.08, O77 2.11, O66 2.20, O67 2.26, S108 2.90", "S108": "C109 1.81, C107 1.82, Hf73 2.90", "H116": "C109 1.09"}, "bader_charges_e": {"Hf62": 2.65, "Hf73": 2.67, "S108": -0.09, "H116": 0.05, "sum over the atoms from the gas": 0.05}, "gap_eV": {"r²SCAN+rVV10": 4.31, "HSE06-D3(BJ)": 5.29}, "dipole_e_Å": 0.64}}, "vibrations": {"method": "r²SCAN+rVV10, harmonic, with imaginary wavenumbers written as negative", "moving_atoms": "C4H10S", "zero_point_energy_less_the_reactants_eV": 0.03, "wavenumbers_per_cm": [3105, 3103, 3098, 3086, 3079, 3062, 3026, 3022, 3015, 3002, 1494, 1488, 1484, 1482, 1459, 1444, 1405, 1392, 1303, 1295, 1264, 1262, 1104, 1069, 1046, 1042, 993, 984, 783, 777, 690, 657, 393, 319, 281, 255, 194, 164, 138, 109, 86, 73, 72, 48, 37]}, "positions_Å": "O42 10.29 5.04 12.58; O53 10.97 3.16 14.21; O54 11.44 6.86 13.92; O59 6.98 -0.35 13.53; O61 8.28 4.69 14.80; Hf62 10.23 5.15 14.57; O63 8.85 1.72 14.26; O66 6.56 1.87 15.13; O67 8.24 -2.06 14.86; Hf73 7.93 0.14 15.22; O76 9.95 -0.32 15.38; O77 6.38 -0.27 16.60; O78 11.79 5.04 15.82; O80 9.46 6.82 15.63; C106 9.15 -1.06 18.74; C107 9.81 0.28 18.45; S108 8.60 1.43 17.73; C109 9.66 2.85 17.35; C110 9.99 3.72 18.55; H111 9.89 -1.74 19.16; H112 8.75 -1.53 17.84; H113 8.33 -0.96 19.45; H114 10.20 0.73 19.36; H115 10.61 0.17 17.72; H116 9.09 3.40 16.60; H117 10.56 2.45 16.87; H118 10.60 3.19 19.28; H119 10.55 4.60 18.21; H120 9.08 4.07 19.04"}, "rates": {"about": "Rates are by transition-state theory, from each named method's energies on r²SCAN+rVV10's structures, with a value for each temperature. The spread is the range of the methods' logarithms. rev-vdW-DF2 and optB88-vdW are close kin, so their agreement shows little. Gases are ideal, with their translation, rigid rotation, symmetry number and spin. Calculated vibrations are r²SCAN+rVV10's harmonic ones, of the whole molecule and of the surface's light atoms that it engages. A small imaginary one counts as real, and any under 50 cm⁻¹ is raised to that. Every site is taken to cover 0.2 nm², to match the calculated one, to ignore its neighbours and to trap each molecule that strikes it while it's empty. Desorption follows from that by detailed balance. “At once” marks a constant over kT/h, about 10¹³ s⁻¹, where this theory fails and no spread is given. Tunnelling, other conformers and a weakly bound molecule's free gliding are left out, so the spread isn't the whole error. These are single steps on an ideal face, and not rates of growth.", "celsius": [150, 250, 350, 450], "gas_pressure_Pa": 10, "log10_collisions_with_a_site_per_second": [4.4, 4.4, 4.3, 4.3], "the_whole_molecule": {"vibrations": "calculated", "entropy_of_adsorption_J_per_mol_K_at_250_C_and_1_bar": -167, "desorption": {"log10_prefactor_per_second_at_250_C": 16.9, "arrhenius_activation_energy_eV_at_250_C": {"r²SCAN+rVV10": 1.09, "rev-vdW-DF2": 0.92, "optB88-vdW": 1.16, "HSE06-D3(BJ)": 1.25, "ωB97M-V": 1.17}, "log10_rate_constant_per_second": {"r²SCAN+rVV10": [3.9, 6.4, 8.0, 9.2], "rev-vdW-DF2": [5.9, 8.0, 9.4, 10.4], "optB88-vdW": [3.1, 5.7, 7.5, 8.8], "HSE06-D3(BJ)": [1.9, 4.8, 6.7, 8.1], "ωB97M-V": [2.9, 5.6, 7.4, 8.7], "spread": [4.0, 3.2, 2.7, 2.3]}}, "log10_share_of_sites_taken_if_it_did_not_react": {"r²SCAN+rVV10": [-0.1, -2.0, -3.7, -4.9], "rev-vdW-DF2": [-1.5, -3.6, -5.1, -6.1], "optB88-vdW": [0.0, -1.4, -3.2, -4.5], "HSE06-D3(BJ)": [0.0, -0.6, -2.4, -3.8], "ωB97M-V": [0.0, -1.3, -3.1, -4.4], "spread": [1.5, 3.0, 2.7, 2.3]}}}, "run_times": ["placing of the adsorbate's starts, by geometry alone: 4 s on 4 vCPUs (AMD EPYC).", "relaxations with a learned potential, and not DFT, 2 runs (120 atoms): 2 to 32 s each on one shared H100.", "anneals by molecular dynamics, and relaxations with a learned potential, and not DFT (120 atoms): 13 s on one shared H100.", "search for poses with the learned potential PET-MAD-S 1.6.0 and D3 (120 atoms): 1,592 s on 16 vCPUs (AMD EPYC).", "r²SCAN+rVV10 relaxation, with the learned potential PET-MAD choosing the steps, 8 runs (105 to 120 atoms): 46 to 163 s each on 16 vCPUs (AMD EPYC, Intel Xeon).", "r²SCAN+rVV10 single point, with a search for lower electronic states, 3 runs (105 to 120 atoms): 84 to 242 s each on 16 vCPUs (AMD EPYC).", "r²SCAN+rVV10 relaxation of a molecule in the DFT code, with the learned potential PET-MAD choosing the steps (15 atoms): 34 s on 8 vCPUs (AMD EPYC).", "r²SCAN+rVV10 single point of a molecule in the DFT code, with a search for lower electronic states (15 atoms): 46 s on 8 vCPUs (AMD EPYC).", "r²SCAN+rVV10 force constants by finite differences in the DFT code, 2 runs (120 atoms): 953 to 1,125 s each on 16 vCPUs (AMD EPYC).", "r²SCAN+rVV10 force constants by finite differences in the DFT code (15 atoms): 557 s on 8 vCPUs (AMD EPYC).", "rev-vdW-DF2 single point, with a search for lower electronic states, 2 runs (105 to 120 atoms): 45 to 64 s each on 16 vCPUs (AMD EPYC).", "optB88-vdW single point, with a search for lower electronic states, 2 runs (105 to 120 atoms): 53 to 104 s each on 16 vCPUs (AMD EPYC).", "HSE06-D3(BJ) single point, with a search for lower electronic states, 2 runs (105 to 120 atoms): 22 s each on one H200.", "ωB97M-V single point, with a search for lower electronic states, 2 runs (105 to 120 atoms): 43 to 44 s each on one H200.", "rev-vdW-DF2 single point of a molecule in the DFT code, with a search for lower electronic states (15 atoms): 33 s on 8 vCPUs (AMD EPYC).", "optB88-vdW single point of a molecule in the DFT code, with a search for lower electronic states (15 atoms): 35 s on 8 vCPUs (AMD EPYC).", "HSE06-D3(BJ) single point of a molecule in the DFT code, with a search for lower electronic states (15 atoms): 47 s on 8 vCPUs (AMD EPYC).", "ωB97M-V single point of a molecule in the DFT code, with a search for lower electronic states (15 atoms): 118 s on 8 vCPUs (AMD EPYC)."]}